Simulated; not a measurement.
{"formula": "BaMg2Hf2O7", "space_group": "I4/mmm", "property": "orbital make-up of the electronic states", "method": {"name": "r²SCAN, with Löwdin's projections of the states", "program": "our DFT code", "known_error": "In our tests on 61 crystals, our DFT code and VASP agreed within 0.05 eV on a centre and 1 point on a share nine times in ten, but another choice of orbitals often changes a share by 10 to 60% of itself, and typically moves a centre by 0.1 eV, or by 0.3 for an early metal's d and 0.7 for a metal's p."}, "notes": ["Our DFT code projects the states on free atoms' orbitals, made orthogonal by Löwdin's method, and our own script averages over energy, so counts and shares are approximate.", "A shell's centre is the mean energy of the middle 80% of its filled states, over all its element's atoms, and its marks are the means around their 10% and 90% points. Its count includes its share of the bonds, so a formally empty shell has one too.", "What a shell has below the lowest energy that is counted, as in the 2s bands of N, O and F, is left out, so its count can be short.", "Energies are from the valence-band top, and states are counted down to −12 eV, or −17 for Ba 5p. A shell may have gaps between its marks, so its centre is a mean and needn't be a level. Weight in a distant band can pull a mark far out, and the centre too.", "The shares of the highest filled and the lowest empty state are means over any states that are degenerate with them. Those within 0.3 eV can differ, since a flatter band nearby can outweigh that state.", "The rest of the states lies in shells that aren't named, such as most elements' outer s, or in no orbital, as between the atoms. Most metals' empty p shells aren't projected on, so their neighbours' counts and shares take in part of that weight.", "The empty d shell of Ba is projected on for the shares, and not for the counts.", "The d shell of Ba is wide enough to take in part of the neighbours' states, so its weight in the filled states can be too high.", "These states are calculated without spin–orbit coupling, which would split Ba 5p and Hf 5d.", "The remaining notes are on the crystal's structure and ground state.", "The gap in r²SCAN is typically 20 to 30% too narrow, by our tests."], "structure": {"cell": {"a": 4.163, "c": 17.52}, "sites": [["Ba", "2a", 0, 0, 0], ["Mg", "4d", 0, 0.5, 0.25], ["Hf", "4e", 0, 0, 0.3823], ["O", "2b", 0, 0, 0.5], ["O", "4e", 0, 0, 0.2631], ["O", "8g", 0, 0.5, 0.1223]], "relaxed_in": "r²SCAN", "starting_structure": "a calculated one from the Alexandria database"}, "values": {"filled_shells": {"Ba 5p": {"electrons_per_atom": 5.9, "centre_eV": -11.08, "lower_mark_eV": -11.3, "upper_mark_eV": -10.1}, "Hf 5d": {"electrons_per_atom": 1.8, "centre_eV": -3.3, "lower_mark_eV": -4.6, "upper_mark_eV": -1.9}, "O 2p": {"electrons_per_atom": 5.2, "centre_eV": -2.28, "lower_mark_eV": -4.2, "upper_mark_eV": -0.8}}, "shares_within_0.3_eV_of_the_valence_band_top_percent": {"O 2p": 98, "Ba 5d": 1, "the rest": 1}, "shares_within_0.3_eV_of_the_conduction_band_bottom_percent": {"Hf 5d": 82, "Ba 5d": 11, "O 2p": 5, "the rest": 2}, "shares_of_the_highest_filled_state_percent": {"O 2p": 99, "the rest": 1}, "shares_of_the_lowest_empty_state_percent": {"Hf 5d": 86, "Ba 5d": 13, "the rest": 1}}, "ground_state": {"method": "r²SCAN", "program": "our DFT code", "energy_above_hull_meV_per_atom": 54, "magnetic_order": "none"}, "notes_on_the_results": {"notes": ["The highest energy at which Ba 5p holds most of the states is −10.88 eV, and the next band begins 0.75 eV above that."]}, "run_times": {"this_property": ["Our DFT code, r²SCAN single point with density of states, 2 runs (12 atoms, 6×6×6 k-mesh, 14×14×14 k-mesh for the density of states): 15 to 18 s each on 16 vCPUs (AMD EPYC).", "Of these, the runs added for the analysis of the shells (methods run: r²SCAN) used 4.8 vCPU-minutes.", "Of these, the runs added for the analysis of the band edges (methods run: r²SCAN) used 4.0 vCPU-minutes.", "A calculation may also rest on runs that weren't added for it."]}}